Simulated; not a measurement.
{"formula": "MnFeIr2", "space_group": "P4/mmm", "property": "magnetic ground state among collinear orders", "method": {"name": "r²SCAN", "program": "dft", "known_error": "On metals of V to Ni other than oxides and halides in our tests, it told rightly whether a magnet has a net moment or is an antiferromagnet in 82 of 96, made strong magnets' net moments 14% too large on average, and gave moments to 13 of 22 that have no magnetic order. Its competing phases and elements may have used any of our builds. Put on one zero, their energies agreed within 0.13 meV per atom in nine of ten, but about one magnetic run in fifty ended in another state."}, "notes": ["The moments are spins alone, and a site's is that within a sphere whose radius is about 0.4 of its atom's shortest bond.", "The values with spin–orbit coupling rest on a further run, with no atom moved and the spins started along c. All the others leave it out.", "Moments that are too large can reverse the polarisation's sign, as they do in iron.", "r²SCAN puts the magnetic metals Cr, Fe and Co too low in energy beside many of their compounds, so one that has been made can seem unstable, most of all where that element is among its competing phases.", "In our tests r²SCAN made most magnetic metals' net moments too large, a few by over half. A weak moment can be several times too large, and even a large one may not be real."], "caution": "Some of these results are doubtful; see the notes after them.", "structure": {"cell": {"a": 3.908, "c": 3.54}, "sites": [["Mn", "1a", 0, 0, 0], ["Fe", "1c", 0.5, 0.5, 0], ["Ir", "2e", 0, 0.5, 0.5]], "relaxed_in": "r²SCAN", "starting_structure": "a calculated one from the Alexandria database"}, "values": {"magnetic_order": "ferrimagnetic", "kind_of_order_is_decided_in_this_method": true, "net_moment_μB_per_formula_unit": 0.63, "magnetisation_T": 0.14, "site_moments_μB": {"Mn": -3.46, "Fe": 3.3, "Ir": 0.44}, "spin_polarisation_at_fermi_level_percent": -37, "with_spin_orbit": {"sizes_of_spin_moments_μB": {"Mn": 3.45, "Fe": 3.27, "Ir": 0.42}, "net_spin_moment_μB_per_formula_unit": 0.56}, "without_it_on_the_same_k_points": {"sizes_of_spin_moments_μB": {"Mn": 3.46, "Fe": 3.3, "Ir": 0.44}, "net_spin_moment_μB_per_formula_unit": 0.63}, "list_of_orders": [{"order": "the ground state's order (spins opposed in all of the Fe–Mn pairs at 2.76 Å and none of the Mn–Mn pairs at 3.54 Å)", "energy_meV_per_magnetic_atom": -266}, {"order": "spins opposed in half of the Fe–Mn pairs at 2.76 Å and none of the Mn–Mn pairs at 3.54 Å", "energy_meV_per_magnetic_atom": -189}, {"order": "spins opposed in all of the Fe–Mn pairs at 2.76 Å and all of the Mn–Mn pairs at 3.54 Å", "energy_meV_per_magnetic_atom": -166}, {"order": "parallel spins", "energy_meV_per_magnetic_atom": 0}]}, "ground_state": {"method": "r²SCAN", "program": "dft", "energy_above_hull_meV_per_atom": 43}, "notes_on_the_results": {"notes": ["By their coarse meshes of k-points, the list's energies can be several meV off.", "The polarisation is averaged over about 0.1 eV, and is negative since it favours the minority spin.", "Spins are opposed in all of the Fe–Mn pairs at 2.76 Å and in none of the Fe–Fe pairs at 3.54 Å.", "This is the lowest state found from 24 collinear starts. The list's distances and energies, per Mn or Fe atom, are from rougher runs with fewer k-points, on one structure close to the final one. With the two compared states relaxed and with the full k-points, this state lies 70 meV per Mn or Fe atom below parallel spins. The list leaves out further states, from −75 up."]}}